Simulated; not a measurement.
{"formula": "CaLaAuSn", "space_group": "F-43m", "property": "Mössbauer parameters", "of": {"nucleus": "119Sn"}, "method": {"name": "r²SCAN", "program": "dft", "known_error": "In our tests its isomer shifts missed 27 measured ones by 0.12 mm/s on average, and its splittings were typically a quarter off, and too large for tin(II)."}, "notes": ["The parameters are for atoms at rest. Velocities are for the γ ray of 23.87 keV.", "The isomer shift is against CaSnO₃ or SnO₂, from the density at the nucleus by a straight line that is fitted to the measured shifts of 27 sites. How well it ranks similar crystals hasn't been tested.", "The values leave out spin–orbit coupling."], "caution": "The crystal's structure or ground state is in some doubt; see the notes after the results.", "structure": {"cell": {"a": 7.637}, "sites": [["Ca", "4a", 0, 0, 0], ["La", "4b", 0.5, 0.5, 0.5], ["Au", "4c", 0.25, 0.25, 0.25], ["Sn", "4d", 0.75, 0.75, 0.75]], "relaxed_in": "r²SCAN", "starting_structure": "a calculated one from the Alexandria database"}, "values": {"sites": {"Sn": {"isomer_shift_mm_per_s": 2.01, "quadrupole_splitting_mm_per_s": 0}}}, "ground_state": {"method": "r²SCAN", "program": "dft", "energy_above_hull_meV_per_atom": 37, "magnetic_order": "none"}, "notes_on_the_results": {"notes": ["By Löwdin's projections, Sn's valence shell holds 1.44 s and 3.33 p electrons. These counts move charge from anions to cations, so they compare only between sites with like neighbours, and to about 0.03 electron. In a few test crystals an s electron was worth about +3.6 mm/s of shift, and a p electron −0.4.", "The remaining notes are on the crystal's structure and ground state.", "The ground state's bands, in r²SCAN, touch or overlap only slightly, and that functional can close a real gap."]}, "run_times": {"this_property": ["r²SCAN single point with electric field gradients, 2 runs (4 atoms): 19 s (15×15×15 k-mesh) and 34 s (21×21×21 k-mesh) on 4 vCPUs (AMD EPYC).", "r²SCAN single point (4 atoms, 2,000 k-points): 25 s on 4 vCPUs (Intel Xeon).", "Together these used 5.2 vCPU-minutes."]}}